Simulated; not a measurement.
{"formula": "RbAg2ZrBr8", "space_group": "P-1", "property": "magnetic ground state among collinear orders", "method": {"name": "r²SCAN+rVV10", "program": "dft", "known_error": "On oxides and halides that come out as metals without a U in our tests, it told rightly whether a magnet has a net moment or is an antiferromagnet in 25 of 44, and gave moments to 32 of 38 that have no magnetic order. Its competing phases and elements may have used any of our builds. Put on one zero, their energies agreed within 0.13 meV per atom in nine of ten, but about one magnetic run in fifty ended in another state."}, "caution": "Some of these results are doubtful; see the notes after them.", "values": {"magnetic_order": "none", "kind_of_order_is_decided_in_this_method": true, "net_moment_μB_per_formula_unit": 0.0}, "structure": {"cell": {"a": 6.65, "b": 6.7, "c": 8.684, "alpha": 78.79, "beta": 82.26, "gamma": 83.03}, "sites": [["Rb", "1a", 0, 0, 0], ["Ag", "2i", 0.4522, 0.5147, 0.2098], ["Zr", "1g", 0, 0.5, 0.5], ["Br", "2i", 0.0789, 0.5635, 0.7763], ["Br", "2i", 0.1747, 0.8261, 0.3563], ["Br", "2i", 0.3513, 0.2707, 0.4794], ["Br", "2i", 0.485, 0.2141, 0.0419]], "relaxed_in": "r²SCAN+rVV10", "starting_structure": "a calculated one from the Alexandria database"}, "ground_state": {"method": "r²SCAN+rVV10", "program": "dft", "energy_above_hull_meV_per_atom": 51}, "notes_on_the_results": {"notes": ["The crystal's relaxation moved far from the starting structure.", "No lower state came from starting with parallel or opposed spins. The first, coarse run had moments, which died in the relaxation.", "The ground state's Fermi level lies about 0.3 eV below a gap of about 1.8 eV, with 1 hole between them for every 12 atoms.", "By the formula's charges, there are holes on its Ag or its anions, which r²SCAN+rVV10 may spread too far. So the real crystal may have moments or a gap, as most other salts with such holes do in our calculations."]}}